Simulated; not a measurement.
{"formula": "CoSO4", "space_group": "Pnma", "property": "relaxed structure and formation energy", "method": {"name": "r²SCAN+U (U = 2.3 eV on Co)", "program": "dft", "known_error": "On oxides and halides with a U in our tests, it missed measured formation enthalpies by 0.03 eV per atom and volumes by 1% on average. Its competing phases and elements may have used any of our builds. Put on one zero, their energies agreed within 0.13 meV per atom in nine of ten, but about one magnetic run in fifty ended in another state."}, "notes": ["A learned potential took the relaxation's first steps, and DFT finished it. No distortion of lower symmetry was looked for, except any that an order of spins or orbitals brings, so the crystal may be unstable against one.", "The hull is built from a list of measured and predicted phases of these elements, in the same method. Most of those were relaxed by a learned potential and then loosely by DFT, which in a few left the potential's cell as it was.", "The energies of the metals with a U, and of O₂, F₂ and Cl₂, each have a shift that is fitted to measured formation enthalpies.", "A label such as O1 counts that element's sites, in the structure's order.", "The formation energy is relative to Co's fitted energy, orthorhombic S₈ and O₂'s fitted energy.", "In our tests on oxides, the gap in r²SCAN with a U missed measured ones by 0.5 eV on average, and was about as often too wide as too narrow.", "r²SCAN+U can choose the wrong magnetic order, or give one to a crystal that really has none."], "caution": "Some of these results are doubtful; see the notes after them.", "structure": {"cell": {"a": 8.637, "b": 6.693, "c": 4.745}, "sites": [["Co", "4a", 0, 0, 0], ["S", "4c", 0.1792, 0.25, 0.4784], ["O", "4c", 0.1259, 0.25, 0.7762], ["O", "4c", 0.3533, 0.25, 0.4621], ["O", "8d", 0.1259, 0.0665, 0.341]], "relaxed_in": "r²SCAN+U (U = 2.3 eV on Co)", "before_relaxation": {"source": "a measured one from the Crystallography Open Database", "space_group": "Pnma", "cell": {"a": 8.624, "b": 6.715, "c": 4.744}, "sites": [["Co", "4a", 0, 0, 0], ["S", "4c", 0.186, 0.25, 0.458], ["O", "4c", 0.13, 0.25, 0.75], ["O", "4c", 0.367, 0.25, 0.458], ["O", "8d", 0.13, 0.061, 0.319]]}}, "values": {"formation_energy_eV_per_atom": -1.553, "energy_above_hull_meV_per_atom": 0, "band_gap_eV": 3.8, "gap_is_direct": false, "least_direct_gap_eV": 3.81, "density_g_per_cm3": 3.75, "volume_Å3_per_atom": 11.43, "magnetic_order": "antiferromagnetic", "kind_of_order_is_decided_in_this_method": true, "net_moment_μB_per_formula_unit": 0.0, "dimensions_of_bonding": 3, "is_polar": false, "nearest_neighbours_Å": {"S–O": 1.46, "Co–O": 2.0}, "neighbours": {"Co": "6 O (2 at 2.00, 2 at 2.11 and 2 at 2.26 Å) [CoO₆ octahedron, uneven bonds, angles 75 to 105°]", "S": "4 O (2 at 1.46, 1 at 1.49 and 1 at 1.51 Å)", "O1": "1 S at 1.49 Å and 2 Co at 2.26 Å", "O2": "1 S at 1.51 Å and 2 Co at 2.11 Å", "O3": "1 S at 1.46 Å and 1 Co at 2.00 Å (S–O–Co 136°)"}, "shortest_distances_of_other_pairs_Å": {"Co–Co": 3.35}, "lowest_mixture_of_other_formulas": [{"formula": "CoS2O7", "space_group": "P-1", "share_of_atoms": 0.833, "formation_energy_eV_per_atom": -1.473, "structure_is_from": "our own calculations"}, {"formula": "CoO", "space_group": "P6_3mc", "share_of_atoms": 0.167, "formation_energy_eV_per_atom": -1.233, "structure_is_from": "the Materials Project"}], "energy_above_that_mixture_meV_per_atom": -120}, "measured": ["Measured at an unlisted temperature: a = 8.624 Å, b = 6.715 Å and c = 4.744 Å (Neues Jahrbuch für Mineralogie. Monatshefte, page 226, 1958; COD 1528825). The relaxed volume is 0.2% smaller. In the measured cell, the relaxed fractional coordinates put every atom within 0.13 Å of its measured place.", "The measured magnetic order is antiferromagnetic, at 4.2 K, by neutron diffraction (Ballestracci et al., Journal of Applied Physics, 1963).", "The measured Néel temperature is 12 K (quoted by Ballestracci et al., Journal of Applied Physics, 1963).", "A real order can be non-collinear, or repeat over a longer distance than any of the few arrangements that are calculated.", "Measured: density 3.71 g/cm³ (H0_9 type).", "Measured: formation enthalpy -867.9 kJ/mol (298 K).", "Measured: formation enthalpy -867.9 kJ/mol, or -1.499 eV/atom (298 K).", "Measured: volume 11.45 Å³/atom (diffraction)."], "notes_on_the_results": {"notes": ["Through its 6 O, Co shares edges with 2 Co, and corners with 6 S. Through its 4 O, S shares corners with 6 Co.", "The CoO in the mixture lies 4 meV per atom below its usual form, which is in space group Fm-3m (COD 1533087).", "Another structure of this formula, one from the Materials Project in space group Cmcm, is level with the crystal, and its volume is about 2% smaller.", "The relaxed crystal is itself among the listed phases, one from the Materials Project, and the Materials Project or the COD lists a sample in its space group.", "Occupations of the d shells' natural orbitals, out of 1 for each spin, with U = 2.3 eV on Co: Co, majority 1.00 × 3, 0.99 × 2 and minority 0.99 × 2, 0.11, 0.07, 0.04.", "The electrons with a U may settle in several states, and this is the lowest that a search found in this cell.", "The band gap is indirect, from a point near k = (0, 0, 0.45) to the zone-boundary point k = (0.5, 0.5, 0.5). The least direct gap lies at a point near k = (0.04, 0.1, 0.41). Here k is in the reciprocal axes of the conventional cell."]}, "run_times": {"relaxation_and_ground_state": ["r²SCAN+U single point, 14 runs (24 atoms): from 9 s (36 k-points, light settings) to 28 s (36 k-points, spin-polarised) on 4 vCPUs (AMD EPYC), summing to 4.4 min.", "r²SCAN+U single point, 14 runs (spin-polarised): from 14 s (48 atoms, 3×3×3 k-mesh, light settings) to 36 s (24 atoms, 144 k-points) on 16 vCPUs, summing to 5.0 min.", "r²SCAN+U search for the lowest filling of the orbitals, 2 runs (24 atoms, 12 k-points, spin-polarised, light settings): 24 s to 3.5 min each on 4 vCPUs (AMD EPYC).", "r²SCAN+U relaxation (24 atoms, 36 k-points, spin-polarised, 7 steps): 20 s on 16 vCPUs (AMD EPYC).", "r²SCAN+U single point with band energies, 3 runs (24 atoms, 144 k-points, spin-polarised): from 17 s (bands at 37 k-points) to 70 s (bands at 99 k-points) on 16 vCPUs, summing to 1.9 min.", "Together these used 2.5 vCPU-hours."]}}